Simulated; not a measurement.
{"material": "amorphous SiO₂/largely crystalline HfO₂ with an oxide layer of 50% Al and 50% Ra", "family": "dipole layers between amorphous silica and largely crystalline hafnia", "design": {"dopant": "Ra", "codopant": "Al", "share": 50}, "added_cations_1e14_per_cm2": {"Al": 3.63, "Ra": 3.63}, "method": "Learned potentials made this structure. NEP89 quenched the two films, and PET-MAD relaxed them, and then, with every mass set to 25 u, melted the middle of the stack at 5000 K, held it at 3200 K for 4.5 ps, cooled it to 1400 K in 9 ps and then to 100 K, and relaxed it. r²SCAN at 500 eV (PAW, Γ point, dipole correction) then relaxed it for up to 12 steps, towards 0.12 eV/Å. Atoms tagged 0 stayed where the potentials put them, and those tagged 2 moved as one body. The undoped stacks' and crystalline oxides' values were calculated beforehand in the DFT code, with the same PAW files. A threshold shift is the vacuum step of a blank, which is the same stack with a layer of HfO₂, less this stack's.", "check_against_measurements": "This method missed its check: for six elements, differences between mean shifts were 0.32 V off, where 0.25 was allowed and predicting no change gives 0.44. That supports a large change's direction, and not its size. The other quantities are unchecked. Measured with Al alone, in other stacks: +40 mV for each 10¹⁴/cm² (Suarez-Segovia et al., IEEE Electron Device Letters), and +0.12 V for 0.56 nm of its oxide (Zheng et al., IEEE Transactions on Electron Devices, 2022). No measured shift was compared for Ra.", "limits": "There is no silicon channel, gate metal or fixed charge, and the layer was put at the interface by hand. The potentials have no explicit long-range electrostatics. PET-MAD's energies favour large dipoles more than r²SCAN's do, so it probably exaggerates differences between layers. The slab's free faces can set its gap. The melt's height is fixed by an assumed volume for each oxide, which the added thickness mostly repeats.", "note": "This is one small glass. Its step scatters from glass to glass by 0.6 to 1.2 V, depending on the layer, so only the mean of many is a prediction. A state's shares are as the DFT code divides it among the atoms, and another division would give other shares.", "zero_of_the_shifts": "The blank only adds HfO₂ to HfO₂, which should shift nothing, yet its vacuum step lies 0.26 ± 0.05 V from that of the stack with no layer, for an unknown cause. So the zero of these shifts is unsure by about that much, and those from the blank were mostly more negative than the measured ones.", "threshold_shift_of_all_cells_V": {"mean": -0.494, "standard_error": 0.077, "cells": 127, "mean_from_the_stack_with_no_layer": -0.227}, "r2SCAN": {"vacuum_step_hafnia_less_silica_eV": -0.339, "slab_gap_eV": 4.055, "highest_filled_state_shares": {"Si": 0.0, "O": 0.95, "Hf": 0.04, "Al": 0.0, "Ra": 0.0}, "lowest_empty_state_shares": {"Si": 0.0, "O": 0.45, "Hf": 0.53, "Al": 0.01, "Ra": 0.01}, "threshold_shift_V": -0.902, "largest_force_left_eV_per_angstrom": 0.062, "dopants": {"Al": {"effective_coordination_number": 4.16, "oxygen_bond_angstrom": 1.799, "share_of_its_oxygens_on_Si": 0.36, "share_of_its_oxygens_on_Hf": 0.64}, "Ra": {"effective_coordination_number": 7.4, "oxygen_bond_angstrom": 2.834, "share_of_its_oxygens_on_Si": 0.3, "share_of_its_oxygens_on_Hf": 0.8}}, "Si_O_Si_bridges": 43, "oxygens_on_one_Si": 10, "O_O_bonds": 0}, "structure_from_the_learned_potentials": {"cell_angstrom": [10.5, 10.5, 29.0], "elements": "Si Si O O O O Si Si O Si Si Si O O Si O O O O O Si Si Si O Si Si O O Si Si O Si O O O O O Si Si O O O O O O O O O O O Si O Si O O O Si O O O Si O O O O O O O O Si Si O O O O O Hf Hf Hf O O O Hf O O O O O Hf O Hf O Hf O O O O Hf O O Hf O Hf Hf Hf O O Hf Hf O Hf O O O O O Hf O O O O O Hf Hf Hf O Hf O Hf O O O O O O Hf O O O O O Hf O Hf Al Ra Al O O Ra O Ra Ra Al O O O O O O Al O", "tags": "111011101000100000101010100111110001000011100110010010100101111001100101112111111212122221212121122212221112112222121112212121122211112222221121111111111111111111", "positions_angstrom": [[3.663, 8.063, 14.744], [8.221, 0.936, 9.048], [2.007, 5.749, 9.474], [2.651, 1.291, 7.084], [4.931, 8.251, 15.761], [0.279, 9.569, 11.953], [4.518, 8.174, 11.704], [8.625, 1.405, 5.974], [8.452, 8.442, 12.674], [2.862, 2.906, 7.014], [1.826, 6.92, 8.367], [10.411, 3.842, 5.925], [4.768, 6.732, 10.906], [6.499, 3.457, 7.248], [7.624, 4.631, 7.292], [4.256, 3.054, 6.093], [7.015, 5.874, 6.468], [8.949, 10.359, 5.552], [5.967, 8.906, 11.687], [7.37, 8.236, 5.426], [0.166, 0.211, 10.864], [3.783, 0.12, 7.121], [2.459, 4.236, 9.809], [3.461, 9.398, 6.09], [7.36, 8.095, 11.583], [7.291, 8.768, 8.632], [8.755, 1.414, 7.618], [4.832, 2.515, 12.673], [5.783, 1.471, 13.507], [7.739, 3.872, 10.073], [7.67, 1.679, 17.285], [5.787, 5.645, 11.553], [2.096, 7.242, 5.221], [6.136, 8.044, 7.742], [7.091, 1.838, 5.488], [0.479, 5.184, 15.294], [9.135, 4.276, 6.837], [0.604, 6.722, 5.708], [6.324, 7.329, 6.279], [3.176, 3.6, 8.473], [4.137, 7.799, 13.221], [2.793, 6.782, 15.2], [7.669, 2.282, 9.779], [7.843, 4.937, 8.855], [9.776, 2.42, 5.342], [7.72, 8.05, 10.011], [1.616, 8.353, 9.104], [1.421, 3.504, 6.508], [3.222, 7.095, 7.544], [9.068, 4.036, 11.02], [3.409, 7.758, 6.066], [8.639, 8.682, 7.673], [3.985, 3.869, 12.56], [4.869, 7.239, 5.557], [3.375, 9.012, 10.974], [10.0, 7.893, 5.443], [8.78, 8.806, 6.025], [1.59, 0.27, 10.059], [7.026, 10.352, 8.88], [6.372, 4.342, 10.806], [10.425, 3.249, 11.484], [2.867, 4.064, 13.67], [1.115, 3.517, 10.437], [5.224, 0.85, 6.897], [3.758, 9.966, 8.582], [10.249, 1.625, 11.671], [3.516, 4.127, 11.031], [0.204, 5.249, 5.088], [0.657, 6.54, 7.326], [2.595, 9.54, 9.658], [5.748, 2.313, 6.376], [9.415, 0.171, 9.832], [4.072, 0.367, 16.705], [3.001, 5.164, 18.116], [7.967, 2.579, 23.907], [1.215, 6.08, 20.176], [5.216, 3.726, 19.478], [8.707, 3.391, 16.809], [7.513, 5.99, 18.38], [5.746, 5.659, 19.159], [6.389, 2.269, 20.204], [2.717, 6.084, 23.9], [8.741, 8.304, 20.057], [10.409, 2.582, 23.85], [10.188, 2.367, 15.69], [7.969, 6.078, 23.902], [2.71, 9.583, 23.904], [10.362, 7.835, 21.893], [9.114, 7.831, 23.48], [1.004, 7.347, 17.254], [6.527, 9.579, 22.379], [6.05, 10.402, 17.939], [9.114, 0.828, 23.482], [3.718, 8.338, 18.314], [7.64, 4.326, 22.09], [7.08, 6.515, 11.993], [1.43, 1.275, 18.245], [3.861, 0.83, 23.48], [5.113, 0.829, 21.895], [7.642, 0.827, 22.094], [1.347, 3.384, 14.867], [5.113, 7.828, 21.893], [3.861, 7.832, 23.477], [3.863, 4.331, 23.481], [2.003, 3.306, 18.334], [0.95, 2.82, 20.262], [5.097, 5.049, 12.9], [1.277, 6.084, 22.374], [0.251, 0.889, 19.812], [9.313, 10.108, 19.09], [6.527, 6.078, 22.378], [7.641, 7.83, 22.092], [5.113, 4.329, 21.897], [10.364, 0.83, 21.894], [5.361, 2.966, 17.659], [10.41, 6.083, 23.847], [2.262, 6.876, 18.692], [5.491, 1.87, 15.113], [8.034, 4.063, 18.729], [2.391, 7.834, 22.085], [2.392, 0.833, 22.088], [1.246, 9.701, 20.281], [6.526, 2.576, 22.38], [9.105, 1.908, 13.881], [1.274, 9.584, 22.374], [3.483, 2.865, 19.639], [9.726, 4.147, 19.886], [10.405, 9.584, 23.849], [1.278, 2.582, 22.376], [2.716, 2.583, 23.905], [1.849, 1.518, 14.201], [8.047, 7.903, 18.3], [0.023, 3.976, 18.038], [9.06, 2.101, 19.803], [5.152, 9.579, 23.847], [9.114, 4.328, 23.477], [5.158, 2.579, 23.853], [5.16, 6.083, 23.853], [7.962, 9.579, 23.912], [2.392, 4.332, 22.09], [8.779, 6.154, 20.031], [3.476, 0.675, 14.8], [10.364, 4.328, 21.891], [7.553, 0.818, 19.244], [9.917, 9.091, 13.379], [3.723, 0.14, 19.762], [4.766, 9.252, 17.21], [9.507, 0.027, 14.316], [7.138, 9.552, 20.319], [8.716, 5.765, 14.02], [4.858, 0.138, 13.464], [4.728, 4.898, 15.855], [0.313, 10.028, 16.551], [1.058, 6.804, 15.56], [0.028, 7.881, 14.545], [2.569, 3.121, 16.4], [2.681, 9.358, 14.853], [7.311, 1.45, 13.059], [7.809, 5.31, 16.514], [8.029, 3.288, 14.885], [5.794, 1.431, 16.865], [10.422, 3.549, 13.099]]}, "structure_after_r2SCAN": {"cell_angstrom": [10.5, 10.5, 29.0], "elements": "Si Si O O O O Si Si O Si Si Si O O Si O O O O O Si Si Si O Si Si O O Si Si O Si O O O O O Si Si O O O O O O O O O O O Si O Si O O O Si O O O Si O O O O O O O O Si Si O O O O O Hf Hf Hf O O O Hf O O O O O Hf O Hf O Hf O O O O Hf O O Hf O Hf Hf Hf O O Hf Hf O Hf O O O O O Hf O O O O O Hf Hf Hf O Hf O Hf O O O O O O Hf O O O O O Hf O Hf Al Ra Al O O Ra O Ra Ra Al O O O O O O Al O", "tags": "111011101000100000101010100111110001000011100110010010100101111001100101112111111212122221212121122212221112112222121112212121122211112222221121111111111111111111", "positions_angstrom": [[3.681, 8.137, 14.756], [8.21, 0.945, 9.055], [2.006, 5.752, 9.462], [2.651, 1.291, 7.084], [4.962, 8.316, 15.759], [0.291, 9.575, 11.92], [4.524, 8.221, 11.71], [8.625, 1.405, 5.974], [8.472, 8.465, 12.644], [2.862, 2.906, 7.014], [1.826, 6.92, 8.367], [10.411, 3.842, 5.925], [4.754, 6.777, 10.901], [6.499, 3.457, 7.248], [7.624, 4.631, 7.292], [4.256, 3.054, 6.093], [7.015, 5.874, 6.468], [8.949, 10.359, 5.552], [5.98, 8.942, 11.657], [7.37, 8.236, 5.426], [0.17, 0.223, 10.845], [3.783, 0.12, 7.121], [2.458, 4.243, 9.811], [3.461, 9.398, 6.09], [7.366, 8.114, 11.578], [7.291, 8.768, 8.632], [8.755, 1.414, 7.618], [4.864, 2.541, 12.604], [5.786, 1.509, 13.488], [7.718, 3.88, 10.08], [7.671, 1.811, 17.265], [5.771, 5.681, 11.54], [2.096, 7.242, 5.221], [6.136, 8.044, 7.742], [7.091, 1.838, 5.488], [0.507, 5.239, 15.297], [9.135, 4.276, 6.837], [0.604, 6.722, 5.708], [6.324, 7.329, 6.279], [3.176, 3.6, 8.473], [4.156, 7.87, 13.226], [2.812, 6.845, 15.18], [7.637, 2.295, 9.754], [7.843, 4.937, 8.855], [9.776, 2.42, 5.342], [7.729, 8.051, 10.0], [1.62, 8.355, 9.096], [1.421, 3.504, 6.508], [3.222, 7.095, 7.544], [9.05, 4.026, 11.013], [3.409, 7.758, 6.066], [8.639, 8.682, 7.673], [3.999, 3.885, 12.542], [4.869, 7.239, 5.557], [3.376, 9.052, 10.974], [10.0, 7.893, 5.443], [8.78, 8.806, 6.025], [1.583, 0.286, 10.015], [7.026, 10.352, 8.88], [6.345, 4.378, 10.774], [10.418, 3.257, 11.482], [2.871, 4.042, 13.64], [1.103, 3.546, 10.428], [5.224, 0.85, 6.897], [3.758, 9.966, 8.582], [10.275, 1.638, 11.629], [3.522, 4.152, 11.012], [0.204, 5.249, 5.088], [0.657, 6.54, 7.326], [2.591, 9.549, 9.659], [5.748, 2.313, 6.376], [9.412, 0.183, 9.816], [4.115, 0.454, 16.706], [2.999, 5.276, 18.055], [8.01, 2.754, 23.889], [1.284, 6.26, 20.161], [5.234, 3.848, 19.422], [8.724, 3.516, 16.787], [7.528, 6.12, 18.326], [5.728, 5.772, 18.994], [6.413, 2.417, 20.176], [2.76, 6.258, 23.882], [8.735, 8.452, 20.009], [10.451, 2.756, 23.832], [10.181, 2.433, 15.688], [8.012, 6.252, 23.884], [2.753, 9.757, 23.886], [10.405, 8.009, 21.875], [9.156, 8.006, 23.462], [1.024, 7.459, 17.22], [6.569, 9.753, 22.361], [6.102, 10.49, 17.906], [9.157, 1.003, 23.464], [3.75, 8.456, 18.305], [7.682, 4.5, 22.072], [7.068, 6.538, 11.978], [1.447, 1.405, 18.224], [3.903, 1.005, 23.462], [5.155, 1.004, 21.877], [7.684, 1.001, 22.076], [1.356, 3.433, 14.88], [5.156, 8.003, 21.875], [3.903, 8.006, 23.459], [3.906, 4.506, 23.463], [2.018, 3.42, 18.32], [0.968, 2.977, 20.241], [5.088, 5.082, 12.884], [1.32, 6.258, 22.356], [0.278, 1.023, 19.787], [9.338, 10.246, 19.06], [6.57, 6.252, 22.36], [7.683, 8.005, 22.074], [5.155, 4.504, 21.879], [10.407, 1.005, 21.876], [5.368, 3.038, 17.635], [10.452, 6.258, 23.829], [2.311, 6.996, 18.638], [5.494, 1.943, 15.084], [8.049, 4.199, 18.709], [2.433, 8.009, 22.067], [2.435, 1.008, 22.07], [1.283, 9.862, 20.277], [6.569, 2.751, 22.362], [9.107, 1.968, 13.907], [1.317, 9.758, 22.356], [3.499, 3.019, 19.624], [9.736, 4.285, 19.866], [10.447, 9.758, 23.831], [1.32, 2.757, 22.358], [2.758, 2.757, 23.887], [1.805, 1.533, 14.242], [8.005, 8.052, 18.275], [0.039, 4.107, 18.028], [9.082, 2.241, 19.79], [5.194, 9.753, 23.829], [9.157, 4.502, 23.459], [5.2, 2.753, 23.835], [5.202, 6.257, 23.835], [8.005, 9.754, 23.894], [2.434, 4.507, 22.072], [8.786, 6.305, 19.999], [3.475, 0.757, 14.815], [10.406, 4.503, 21.873], [7.575, 0.97, 19.215], [9.926, 9.133, 13.365], [3.773, 0.305, 19.723], [4.817, 9.338, 17.2], [9.492, 0.074, 14.267], [7.161, 9.719, 20.305], [8.758, 5.845, 13.985], [4.84, 0.19, 13.458], [4.731, 4.956, 15.852], [0.313, 10.104, 16.5], [1.079, 6.871, 15.54], [0.068, 7.943, 14.512], [2.596, 3.192, 16.378], [2.711, 9.433, 14.877], [7.319, 1.492, 13.051], [7.841, 5.418, 16.482], [8.025, 3.35, 14.877], [5.803, 1.511, 16.841], [10.422, 3.572, 13.081]]}, "run_times": ["melt and quench of 2 cells with the learned potential PET-MAD, 64 runs (162 atoms): 1,942 to 4,843 s each on 4 vCPUs (AMD EPYC, Intel Xeon).", "r²SCAN relaxation, 128 runs (162 atoms): 213 to 3,487 s each on 16 vCPUs (AMD EPYC, Intel Xeon).", "HSE06 single point, 4 runs (162 atoms): 489 to 642 s each on 16 vCPUs (AMD EPYC)."]}